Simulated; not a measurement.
{"material": "ScAu on c-BN(001)", "family": "contacts to nitride semiconductors", "design": {"semiconductor": "c-BN", "face": "(001)", "contact": "ScAu"}, "name": "ScAu on c-BN(001)", "semiconductor": "c-BN", "semiconductor_face": "(001)", "contact": "ScAu", "contact_structure": "relaxed from COD 1510291", "contact_space_group": "Pm-3m", "spin": "none, so any magnetic order is left out", "terminating_element": null, "segregated_element": null, "method": "Periodic cells of alternating semiconductor and contact, each with two interfaces and its own orientation of the contact, which takes the strain. The learned potential PET-MAD chose each cell's endings and arrangement. Our DFT code then relaxed all but the semiconductor's middle in r²SCAN (PAW, 480 eV). A barrier joins r²SCAN's Fermi level to the bulk's HSE06 band edges through the electrostatic potential in that middle, with spin–orbit coupling in the valence edge. It and the interface energy are means of the cell's two interfaces. The interface energy is against the bulk semiconductor and the strained contact, whose strain energy is the learned potential's, at the chemical potentials given, which are in the middle of any range that is left free, and against the pure element for any added atoms. That with no reservoir has each cell at the potentials that favour it least, of those that the two crystals allow. A relaxation has settled once its forces are under 0.12 eV/Å and the next step promises under 0.03 eV, or once they are under 0.35 eV/Å and two steps have gained under 0.03 eV.", "check_against_measurements": {"summary": "This method failed its comparison with measurements on such contacts. Against published electron barriers of 13 contacts on GaN and AlN, it was 1.16 eV off (root mean square), though studies of n-type and p-type layers differ by more than that among themselves. Within one study, the difference between two contacts was 1.00 eV off, which is worse than the 0.42 eV of predicting none. AlGaN₂, BN, most compounds and interface energies are unchecked. That comparison came before the search was made to favour stoichiometric faces, and a rerun of most of its cases was still worse than predicting none. The calculated gaps of GaN and AlN are 3.15 and 5.61 eV, against a measured 3.43 (Liu et al., MRS Proceedings) and 6.02 (Physical Review B 82, 075208, 2010). So these values are this method's, and aren't known to be a real contact's.", "properties": {}}, "notes": ["with one cell, the barrier is that of the arrangement found, and another search could give a different one", "every interface is clean and at 0 K; the search lets the outer 3 to 4 Å of each crystal mix, which for a reactive metal can take up most or all of the contact, as that may be only 11 Å thick", "the search is short and can miss the lowest arrangement, and the barriers have no image lowering or band bending", "the k-mesh is shifted to leave out the zone's centre, so states at a band's very edge aren't sampled; a negative barrier means that the Fermi level lies in the band, and its size is rough", "VASP supplied the band edges' small steps from the k-mesh to the true extrema, and the spin–orbit shift", "in choosing the cells, any more or less N than a stoichiometric face has was priced at whichever end of the semiconductor's range of chemical potentials favours it least"], "electron_barrier_eV": 3.16, "hole_barrier_eV": 2.62, "hse06_band_gap_eV": 5.78, "interface_energy_J_per_m2": 2.05, "interface_energy_with_no_reservoir_J_per_m2": 2.92, "values_are": "means over the cells", "cells_without_a_result": 0, "barrier_standard_error_eV": 0.27, "barrier_standard_error_is": "from the 0.27 eV by which such a contact's cells usually scatter", "chemical_potentials_against_the_elements_eV": {"B": -1.32, "N": -1.32, "Sc": -0.88, "Au": -0.88}, "cells": [{"contact_face": "(100)", "contact_strains_percent": [-4.5, -4.5], "area_angstrom2": 52.2, "formula": "Au20B74N75Sc25", "electron_barrier_eV": 3.16, "hole_barrier_eV": 2.62, "interface_energy_J_per_m2": 2.05, "rough_electron_barriers_at_the_semiconductors_upper_and_lower_faces_from_the_field_in_its_middle_eV": [3.37, 2.95], "k_mesh": [4, 4, 1], "largest_force_eV_per_angstrom": 0.301, "relaxation_settled": true, "thickest_mixed_layer_angstrom": 0.0, "contact_atoms": 45, "contact_atoms_over_3.6_angstrom_from_the_semiconductors": 27, "structure_from_the_learned_potential": {"lattice_angstrom": [[5.11, 5.11, 0.0], [-5.11, 5.11, 0.0], [-0.97, 2.274, 33.588]], "species": ["Au", "Au", "Au", "Au", "Au", "Sc", "Sc", "Sc", "Sc", "Sc", "N", "N", "B", "N", "N", "N", "N", "B", "B", "B", "B", "B", "B", "B", "B", "N", "N", "N", "N", "N", "N", "N", "N", "B", "B", "B", "B", "B", "B", "B", "B", "N", "N", "N", "N", "N", "N", "N", "N", "B", "B", "B", "B", "B", "B", "B", "B", "N", "N", "N", "N", "N", "N", "N", "N", "B", "B", "B", "B", "B", "B", "B", "B", "N", "N", "N", "N", "N", "N", "N", "N", "B", "B", "B", "B", "B", "B", "B", "B", "N", "N", "N", "N", "N", "N", "N", "N", "B", "B", "B", "B", "B", "B", "B", "B", "N", "N", "N", "N", "N", "N", "N", "N", "B", "B", "B", "B", "B", "B", "B", "B", "N", "N", "N", "N", "N", "N", "N", "N", "B", "B", "B", "B", "B", "B", "B", "B", "N", "N", "N", "N", "N", "N", "N", "N", "B", "B", "B", "B", "B", "B", "B", "B", "N", "N", "N", "N", "B", "N", "Sc", "Sc", "Sc", "Sc", "Sc", "Au", "Au", "Au", "Au", "Au", "Sc", "Sc", "Sc", "Sc", "Sc", "Au", "Au", "Au", "Au", "Au", "Sc", "Sc", "Sc", "Sc", "Sc", "Au", "Au", "Au", "Au", "Au", "Sc", "Sc", "Sc", "Sc", "Sc"], "cartesian_positions_angstrom": [[0.888, 8.08, -11.774], [-3.236, 5.947, -11.578], [-0.065, 4.995, -11.569], [2.881, 3.994, -11.526], [-1.036, 1.999, -11.287], [-0.103, 9.859, -9.641], [-1.205, 6.803, -9.598], [1.874, 6.26, -9.558], [-2.445, 3.958, -9.431], [0.886, 3.234, -9.362], [0.424, 7.695, -8.639], [2.542, 2.592, -8.506], [-1.23, 1.959, -8.331], [-1.294, 5.09, -8.18], [-3.836, 5.134, -8.146], [1.264, 5.005, -8.117], [3.796, 5.48, -8.102], [-0.018, 5.092, -7.328], [-2.568, 5.154, -7.298], [2.518, 5.129, -7.25], [0.031, 0.068, -7.246], [0.106, 7.688, -7.239], [2.516, 2.576, -7.133], [-2.274, 2.505, -7.064], [-0.279, 2.512, -7.046], [-0.026, 8.944, -6.379], [-0.001, 6.415, -6.38], [-2.558, 3.822, -6.342], [-2.563, 6.412, -6.323], [-0.029, 3.827, -6.317], [2.558, 3.837, -6.32], [2.518, 6.375, -6.265], [0.028, 1.269, -6.246], [1.281, 8.934, -5.423], [-1.27, 6.399, -5.423], [-1.28, 8.931, -5.405], [1.257, 6.396, -5.394], [1.258, 3.837, -5.402], [-1.292, 3.844, -5.388], [-3.823, 6.393, -5.368], [3.823, 6.366, -5.353], [1.258, 5.11, -4.518], [-3.828, 5.098, -4.518], [-1.275, 5.118, -4.526], [1.263, 7.671, -4.518], [-1.272, 7.66, -4.518], [-1.284, 2.556, -4.5], [1.28, 2.565, -4.506], [3.834, 5.09, -4.503], [5.113, 5.099, -3.601], [0.003, 2.563, -3.6], [-2.568, 2.556, -3.6], [-2.552, 5.11, -3.609], [2.555, 2.556, -3.606], [2.546, 5.109, -3.604], [-0.006, 5.11, -3.606], [0.001, 7.67, -3.604], [0.0, 1.278, -2.71], [0.0, 3.832, -2.71], [-2.555, 3.832, -2.71], [-2.555, 6.387, -2.71], [2.555, 3.832, -2.71], [2.555, 6.387, -2.71], [0.0, 6.387, -2.71], [0.0, 8.942, -2.71], [-3.832, 3.832, -1.807], [1.278, 1.278, -1.807], [3.832, 6.387, -1.807], [-1.278, 3.832, -1.807], [-1.278, 6.387, -1.807], [3.832, 3.832, -1.807], [1.278, 3.832, -1.807], [1.278, 6.387, -1.807], [-3.832, 5.11, -0.903], [1.278, 2.555, -0.903], [-1.278, 2.555, -0.903], [-1.278, 5.11, -0.903], [-1.278, 7.665, -0.903], [3.832, 5.11, -0.903], [1.278, 5.11, -0.903], [1.278, 7.665, -0.903], [-2.555, 2.555, 0.0], [-2.555, 5.11, 0.0], [5.11, 5.11, 0.0], [0.0, 2.555, 0.0], [0.0, 5.11, 0.0], [0.0, 7.665, 0.0], [2.555, 2.555, 0.0], [2.555, 5.11, 0.0], [-2.555, 3.832, 0.903], [-2.555, 6.387, 0.903], [0.0, 1.278, 0.903], [0.0, 3.832, 0.903], [0.0, 6.387, 0.903], [0.0, 8.942, 0.903], [2.555, 3.832, 0.903], [2.555, 6.387, 0.903], [3.832, 6.387, 1.807], [-1.278, 3.832, 1.807], [-3.832, 3.832, 1.807], [1.278, 1.278, 1.807], [1.278, 3.832, 1.807], [1.278, 6.387, 1.807], [-1.278, 6.387, 1.807], [3.832, 3.832, 1.807], [-1.278, 2.555, 2.71], [-1.278, 5.11, 2.71], [-3.832, 5.11, 2.71], [1.278, 2.555, 2.71], [1.278, 5.11, 2.71], [1.278, 7.665, 2.71], [-1.278, 7.665, 2.71], [3.832, 5.11, 2.71], [5.114, 5.114, 3.61], [-0.006, 2.545, 3.607], [2.563, 7.663, 3.599], [-2.552, 5.116, 3.606], [2.56, 2.548, 3.6], [2.56, 5.106, 3.595], [-0.009, 5.106, 3.607], [-0.004, 7.666, 3.61], [2.567, 3.822, 4.492], [2.562, 6.387, 4.502], [-0.02, 3.817, 4.509], [0.015, 8.948, 4.511], [-2.549, 3.839, 4.505], [-0.018, 6.386, 4.516], [-2.557, 6.386, 4.518], [0.007, 1.279, 4.529], [1.272, 3.814, 5.355], [1.271, 6.37, 5.362], [-3.811, 3.844, 5.397], [3.853, 3.848, 5.396], [3.836, 6.38, 5.406], [-1.294, 3.825, 5.419], [-3.812, 6.385, 5.434], [-1.299, 6.403, 5.43], [1.255, 5.07, 6.217], [1.293, 7.686, 6.279], [3.848, 5.129, 6.287], [1.305, 2.571, 6.316], [-1.271, 7.674, 6.333], [-3.804, 5.103, 6.37], [-1.305, 2.559, 6.358], [-1.288, 5.121, 6.369], [2.511, 7.432, 7.108], [2.515, 4.902, 7.101], [2.567, 2.937, 7.148], [-2.538, 5.026, 7.216], [0.062, 5.066, 7.218], [0.01, 7.686, 7.238], [0.066, 2.57, 7.271], [5.083, 5.116, 7.305], [0.349, 6.393, 8.068], [-0.131, 8.937, 8.105], [0.038, 1.296, 8.139], [0.074, 3.823, 8.147], [1.971, 6.284, 8.309], [-2.509, 4.708, 8.616], [3.081, 4.126, 9.266], [-1.166, 2.399, 9.373], [-3.345, 6.38, 9.448], [1.111, 8.354, 9.549], [-0.283, 5.199, 9.644], [2.067, 6.127, 11.124], [-1.181, 7.343, 11.371], [-0.081, 0.108, 11.454], [0.912, 3.193, 11.487], [-2.093, 4.186, 11.696], [-1.141, 2.12, 13.164], [2.962, 4.251, 13.122], [-3.159, 6.262, 13.156], [0.924, 8.233, 13.119], [-0.017, 5.299, 13.153], [0.916, 3.216, 14.888], [-0.068, 0.075, 14.888], [-1.136, 7.292, 14.903], [-2.131, 4.209, 14.96], [1.97, 6.264, 15.063], [-1.068, 2.151, 16.738], [2.985, 4.18, 16.754], [-3.161, 6.277, 16.739], [0.908, 8.321, 16.746], [-0.099, 5.231, 16.747], [0.932, 3.158, 18.595], [-0.099, 0.144, 18.601], [-1.074, 7.284, 18.605], [-2.14, 4.22, 18.46], [1.956, 6.243, 18.482], [-1.17, 2.223, 20.338], [2.945, 4.206, 20.343], [-3.096, 6.224, 20.359], [0.997, 8.292, 20.343], [-0.088, 5.21, 20.357]]}, "structure_relaxed_in_r2scan": {"lattice_angstrom": [[5.11, 5.11, 0.0], [-5.11, 5.11, 0.0], [-0.967, 2.301, 33.531]], "species": ["Au", "Au", "Au", "Au", "Au", "Sc", "Sc", "Sc", "Sc", "Sc", "N", "N", "B", "N", "N", "N", "N", "B", "B", "B", "B", "B", "B", "B", "B", "N", "N", "N", "N", "N", "N", "N", "N", "B", "B", "B", "B", "B", "B", "B", "B", "N", "N", "N", "N", "N", "N", "N", "N", "B", "B", "B", "B", "B", "B", "B", "B", "N", "N", "N", "N", "N", "N", "N", "N", "B", "B", "B", "B", "B", "B", "B", "B", "N", "N", "N", "N", "N", "N", "N", "N", "B", "B", "B", "B", "B", "B", "B", "B", "N", "N", "N", "N", "N", "N", "N", "N", "B", "B", "B", "B", "B", "B", "B", "B", "N", "N", "N", "N", "N", "N", "N", "N", "B", "B", "B", "B", "B", "B", "B", "B", "N", "N", "N", "N", "N", "N", "N", "N", "B", "B", "B", "B", "B", "B", "B", "B", "N", "N", "N", "N", "N", "N", "N", "N", "B", "B", "B", "B", "B", "B", "B", "B", "N", "N", "N", "N", "B", "N", "Sc", "Sc", "Sc", "Sc", "Sc", "Au", "Au", "Au", "Au", "Au", "Sc", "Sc", "Sc", "Sc", "Sc", "Au", "Au", "Au", "Au", "Au", "Sc", "Sc", "Sc", "Sc", "Sc", "Au", "Au", "Au", "Au", "Au", "Sc", "Sc", "Sc", "Sc", "Sc"], "cartesian_positions_angstrom": [[0.895, 8.085, -11.745], [-3.236, 5.952, -11.585], [-0.052, 4.998, -11.58], [2.883, 4.005, -11.524], [-1.04, 2.006, -11.229], [-0.126, 9.838, -9.627], [-1.205, 6.798, -9.623], [1.856, 6.275, -9.551], [-2.438, 3.983, -9.438], [0.902, 3.221, -9.368], [0.415, 7.674, -8.625], [2.574, 2.613, -8.514], [-1.233, 1.967, -8.324], [-1.296, 5.107, -8.178], [-3.845, 5.114, -8.156], [1.258, 5.007, -8.112], [3.798, 5.472, -8.108], [-0.022, 5.101, -7.335], [-2.573, 5.157, -7.306], [2.516, 5.119, -7.264], [0.033, 0.059, -7.246], [0.124, 7.676, -7.237], [2.537, 2.581, -7.144], [-2.257, 2.513, -7.081], [-0.254, 2.52, -7.086], [-0.019, 8.938, -6.377], [0.001, 6.414, -6.369], [-2.553, 3.824, -6.342], [-2.563, 6.411, -6.328], [-0.031, 3.826, -6.322], [2.561, 3.84, -6.318], [2.527, 6.378, -6.277], [0.017, 1.269, -6.262], [1.282, 8.937, -5.439], [-1.273, 6.401, -5.44], [-1.279, 8.931, -5.423], [1.266, 6.397, -5.416], [1.257, 3.834, -5.426], [-1.285, 3.851, -5.407], [-3.83, 6.396, -5.402], [3.828, 6.364, -5.37], [1.264, 5.11, -4.522], [-3.829, 5.106, -4.521], [-1.277, 5.123, -4.52], [1.264, 7.672, -4.516], [-1.274, 7.663, -4.519], [-1.284, 2.559, -4.498], [1.282, 2.562, -4.507], [3.834, 5.092, -4.504], [5.113, 5.104, -3.608], [-0.001, 2.557, -3.606], [-2.562, 2.557, -3.608], [-2.556, 5.111, -3.615], [2.556, 2.558, -3.611], [2.547, 5.105, -3.611], [-0.002, 5.112, -3.612], [-0.004, 7.667, -3.611], [0.0, 1.278, -2.71], [0.0, 3.832, -2.71], [-2.555, 3.832, -2.71], [-2.555, 6.387, -2.71], [2.555, 3.832, -2.71], [2.555, 6.387, -2.71], [0.0, 6.387, -2.71], [0.0, 8.942, -2.71], [-3.832, 3.832, -1.807], [1.278, 1.278, -1.807], [3.832, 6.387, -1.807], [-1.278, 3.832, -1.807], [-1.278, 6.387, -1.807], [3.832, 3.832, -1.807], [1.278, 3.832, -1.807], [1.278, 6.387, -1.807], [-3.832, 5.11, -0.903], [1.278, 2.555, -0.903], [-1.278, 2.555, -0.903], [-1.278, 5.11, -0.903], [-1.278, 7.665, -0.903], [3.832, 5.11, -0.903], [1.278, 5.11, -0.903], [1.278, 7.665, -0.903], [-2.555, 2.555, 0.0], [-2.555, 5.11, 0.0], [5.11, 5.11, 0.0], [0.0, 2.555, 0.0], [0.0, 5.11, 0.0], [0.0, 7.665, 0.0], [2.555, 2.555, 0.0], [2.555, 5.11, 0.0], [-2.555, 3.832, 0.903], [-2.555, 6.387, 0.903], [0.0, 1.278, 0.903], [0.0, 3.832, 0.903], [0.0, 6.387, 0.903], [0.0, 8.942, 0.903], [2.555, 3.832, 0.903], [2.555, 6.387, 0.903], [3.832, 6.387, 1.807], [-1.278, 3.832, 1.807], [-3.832, 3.832, 1.807], [1.278, 1.278, 1.807], [1.278, 3.832, 1.807], [1.278, 6.387, 1.807], [-1.278, 6.387, 1.807], [3.832, 3.832, 1.807], [-1.278, 2.555, 2.71], [-1.278, 5.11, 2.71], [-3.832, 5.11, 2.71], [1.278, 2.555, 2.71], [1.278, 5.11, 2.71], [1.278, 7.665, 2.71], [-1.278, 7.665, 2.71], [3.832, 5.11, 2.71], [5.114, 5.114, 3.617], [-0.003, 2.553, 3.616], [2.557, 7.667, 3.61], [-2.553, 5.114, 3.615], [2.558, 2.558, 3.613], [2.558, 5.104, 3.61], [-0.01, 5.105, 3.612], [-0.002, 7.67, 3.614], [2.567, 3.824, 4.507], [2.552, 6.389, 4.501], [-0.016, 3.822, 4.517], [0.008, 8.951, 4.516], [-2.551, 3.842, 4.516], [-0.02, 6.388, 4.508], [-2.552, 6.389, 4.52], [0.014, 1.283, 4.527], [1.273, 3.818, 5.388], [1.255, 6.372, 5.378], [-3.819, 3.842, 5.413], [3.85, 3.847, 5.43], [3.84, 6.379, 5.409], [-1.292, 3.821, 5.436], [-3.807, 6.392, 5.449], [-1.295, 6.403, 5.443], [1.264, 5.08, 6.242], [1.282, 7.684, 6.287], [3.833, 5.138, 6.304], [1.303, 2.573, 6.327], [-1.283, 7.667, 6.342], [-3.807, 5.105, 6.363], [-1.298, 2.547, 6.364], [-1.277, 5.12, 6.366], [2.508, 7.398, 7.109], [2.518, 5.009, 7.123], [2.56, 2.834, 7.236], [-2.537, 5.041, 7.215], [0.064, 5.075, 7.229], [-0.001, 7.69, 7.25], [0.061, 2.568, 7.28], [5.094, 5.119, 7.31], [0.352, 6.409, 8.086], [-0.11, 8.946, 8.108], [0.037, 1.294, 8.145], [0.038, 3.827, 8.16], [1.954, 6.318, 8.347], [-2.527, 4.77, 8.612], [3.128, 4.099, 9.245], [-1.121, 2.384, 9.405], [-3.344, 6.428, 9.436], [1.132, 8.411, 9.559], [-0.326, 5.231, 9.618], [2.059, 6.118, 11.045], [-1.169, 7.37, 11.384], [-0.069, 0.132, 11.458], [0.915, 3.216, 11.496], [-2.089, 4.206, 11.678], [-1.144, 2.157, 13.132], [2.965, 4.286, 13.108], [-3.156, 6.284, 13.142], [0.927, 8.268, 13.106], [-0.006, 5.322, 13.122], [0.913, 3.241, 14.828], [-0.067, 0.115, 14.836], [-1.131, 7.321, 14.831], [-2.127, 4.234, 14.947], [1.967, 6.297, 15.073], [-1.052, 2.174, 16.709], [2.985, 4.198, 16.724], [-3.154, 6.314, 16.714], [0.903, 8.372, 16.716], [-0.1, 5.26, 16.714], [0.938, 3.184, 18.598], [-0.086, 0.178, 18.588], [-1.066, 7.312, 18.607], [-2.136, 4.245, 18.449], [1.952, 6.279, 18.441], [-1.156, 2.248, 20.315], [2.962, 4.24, 20.3], [-3.097, 6.256, 20.338], [0.995, 8.33, 20.313], [-0.089, 5.231, 20.308]]}}], "notes_on_the_results": {"notes": ["the search could add or remove atoms at the chemical potentials given, as if from a reservoir, and the interface energy includes what that gained; had the two crystals been their only source, with pure elements left over, the same cells would give 2.92 J/m², or less if those elements reacted in turn"]}, "run_times": ["structure search with the learned potential PET-MAD, 3 runs (87 to 194 atoms): 819 to 1,291 s each on 16 vCPUs (AMD EPYC).", "r²SCAN relaxation in our DFT code (194 atoms): 316 s on 16 vCPUs (AMD EPYC).", "r²SCAN single point in our DFT code (194 atoms): 653 s on 16 vCPUs (AMD EPYC)."]}